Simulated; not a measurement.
{"formula": "HfSnS2", "space_group": "R-3m", "property": "Bader charges", "method": {"name": "r²SCAN, with Bader's analysis of the density", "program": "our DFT code", "known_error": "In our tests on over 100 crystals, our DFT code's and VASP's mean charges of an element differed by 0.01 e in the median, and by about 0.3 e at most, in perchlorates, where our DFT code's match a calculation with all the electrons."}, "notes": ["A Bader charge is not an oxidation state: in a salt it's usually smaller, and in an alloy it also counts how the atoms share the space.", "Our own script averages the atoms' charges, and gives any maximum of the density on a bond between two like atoms of a non-metal or metalloid to those atoms.", "Electrons between the atoms, as in an electride, count as an atom's unless the density has a maximum there.", "The values leave out spin–orbit coupling."], "values": {"mean_charges_e": {"Hf": 2.07, "Sn": 0.37, "S": -1.22}, "mean_basin_volumes_Å3": {"Hf": 12.3, "Sn": 31.7, "S": 25.5}}, "structure": {"cell": {"a": 3.535, "c": 26.303}, "sites": [["Hf", "3a", 0, 0, 0], ["Sn", "3b", 0, 0, 0.5], ["S", "6c", 0, 0, 0.3909]], "relaxed_in": "r²SCAN", "starting_structure": "a calculated one from the Alexandria database"}, "ground_state": {"method": "r²SCAN", "program": "our DFT code", "energy_above_hull_meV_per_atom": 144, "magnetic_order": "none"}, "run_times": {"this_property": ["Our DFT code, r²SCAN single point with Bader charges (4 atoms, 2,700 k-points): 50 s on 4 vCPUs (Intel Xeon)."]}}